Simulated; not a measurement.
{"formula": "Zr4GaC3", "space_group": "P6_3/mmc", "property": "surface energy and work function", "of": {"face": "(1 0 -1 0)", "termination": "Ga (out of Zr2GaC2), with 2 Zr (out of Zr4C2) at 0.97 Å, 2 C (out of Zr2GaC2) at 1.93 Å, Zr2Ga (out of Zr2GaC2) at 2.90 Å, Zr2C2 (out of Zr4C2) at 3.86 Å, Zr2C2 (out of Zr2GaC2) at 4.83 Å and Zr2GaC2 at 5.80 Å beneath it as cut"}, "method": {"name": "r²SCAN on a slab", "program": "dft", "known_error": "In our r²SCAN tests, work functions were 0.2 eV too low on average and up to 0.7 (37 faces of 16 crystals), and five elements' mean surface energies within 21% of measurement; compounds' are untested."}, "notes": ["The surface stress is rough: in our test on one face of a metal, it went from 0.8 to 1.9 N/m with the mesh and the thickness.", "The cut isn't flat, but goes round some atoms.", "The cut breaks 33.7 Zr–Zr (3.26 to 3.35 Å), 14.4 Zr–C (2.26 to 2.43 Å) and 4.8 Zr–Ga (2.97 Å) bonds per nm², for the two new faces together.", "The slab is bare and stoichiometric. A learned potential (PET-OMat) chose its cut and starting positions, from which r²SCAN relaxed it. A reconstruction may have been missed, and no other thickness was tried."], "values": {"surface_energy_J_per_m2": 1.93, "work_function_eV": 3.42, "tensile_surface_stress_averaged_over_directions_N_per_m": 1.3, "outer_atoms_move_out_from_slab_middle_A": {"Ga": -0.61}}, "structure": {"cell": {"a": 3.348, "c": 24.834}, "sites": [["Zr", "4e", 0, 0, 0.159], ["Zr", "4f", "1/3", "2/3", 0.0529], ["Ga", "2c", "1/3", "2/3", 0.25], ["C", "2a", 0, 0, 0], ["C", "4f", "1/3", "2/3", 0.612]], "relaxed_in": "r²SCAN", "starting_structure": "a calculated one, made by putting other elements into a structure from the Materials Project or the Crystallography Open Database and relaxing it with the learned potential PET-OMat", "slab": {"atoms": 64, "thickness_A": 11.6, "surface_cell": {"a": 3.35, "b": 24.83, "gamma": 90.0}}}, "ground_state": {"method": "r²SCAN", "program": "dft", "energy_above_hull_meV_per_atom": 0, "magnetic_order": "none"}, "run_times": {"this_property": ["The learned potential PET-OMat, first guess at the structure, which DFT may not use (16 atoms): 7 s on 4 vCPUs (Intel Xeon).", "The learned potential PET-OMat, screening and relaxations of candidate slabs, 4 runs: from 51 s (at most 112 atoms, 1 face) to 5.6 min (at most 112 atoms, 12 faces) on 16 vCPUs, summing to 10 min.", "r²SCAN relaxation in a fixed cell (16 atoms, 121 k-points, cell with vacuum, 4 steps): 20 s on 4 vCPUs (Intel Xeon 6975P-C).", "r²SCAN relaxation in a fixed cell (64 atoms, 22 k-points, cell with vacuum, 5 steps): 3.5 min on 16 vCPUs (Intel Xeon).", "r²SCAN relaxation in a fixed cell (64 atoms, 22 k-points, cell with vacuum, 5 steps): 6 s on one H100 GPU.", "r²SCAN single point, 4 runs (16 atoms): from 16 s (867 k-points) to 5.2 min (1,173 k-points) on 4 vCPUs, summing to 9.1 min.", "r²SCAN single point, 2 runs (64 atoms, 51 k-points, cell with vacuum): 89 s to 1.9 min each on 16 vCPUs (Intel Xeon).", "Together these used 5.1 vCPU-hours and 6 s of an H100.", "These runs were for 3 cuts of its faces together."]}}